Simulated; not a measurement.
{"formula": "Sr2Cr3O8", "space_group": "P-1", "property": "magnetic ground state among collinear orders", "method": {"name": "r²SCAN+U (U = 1 eV on Cr)", "program": "dft", "known_error": "On oxides and halides with a U in our tests, it told rightly whether a magnet has a net moment or is an antiferromagnet in 158 of 184, missed measured ordered moments by 0.3 μB on average, and gave an order to 10 of 11 that really have none. Its competing phases and elements may have used one too. Put on one zero, their energies agreed within 0.13 meV per atom in nine of ten, but about one magnetic run in fifty ended in another state."}, "notes": ["The moments are spins alone, and a site's is that within a sphere whose radius is about 0.4 of its atom's shortest bond.", "A label such as Cr1 counts that element's sites, in the structure's order.", "With a U, an order of the d orbitals can distort a crystal far more than it really does."], "caution": "Some of these results are doubtful; see the notes after them.", "values": {"magnetic_order": "ferromagnetic", "kind_of_order_is_decided_in_this_method": false, "net_moment_μB_per_formula_unit": 6.0, "magnetisation_T": 0.42, "site_moments_μB": {"Cr1": 1.76, "Cr2": 1.73, "O4": -0.07, "O2": -0.07, "O1": -0.1}, "list_of_orders": [{"order": "parallel spins", "energy_meV_per_magnetic_atom": 0}, {"order": "spins opposed in none of the Cr2–Cr2 pairs at 2.88 Å, none of the Cr1–Cr2 pairs at 2.92 Å and all at 5.64 Å", "energy_meV_per_magnetic_atom": 0.8}, {"order": "spins opposed in all of the Cr2–Cr2 pairs at 2.88 Å, none of the Cr1–Cr2 pairs at 2.92 Å and all at 5.64 Å", "energy_meV_per_magnetic_atom": 26}]}, "structure": {"cell": {"a": 5.065, "b": 5.984, "c": 6.46, "alpha": 63.52, "beta": 72.38, "gamma": 89.98}, "sites": [["Sr", "2i", 0.1762, 0.7194, 0.5519], ["Cr", "1a", 0, 0, 0], ["Cr", "2i", 0.4895, 0.2609, 0.9973], ["O", "2i", 0.1106, 0.6963, 0.1743], ["O", "2i", 0.1231, 0.121, 0.1923], ["O", "2i", 0.4017, 0.0902, 0.8114], ["O", "2i", 0.4806, 0.5845, 0.796]], "relaxed_in": "r²SCAN+U (U = 1 eV on Cr)", "starting_structure": "a guess, made by putting other elements into a known structure and scaling its cell"}, "ground_state": {"method": "r²SCAN+U", "program": "dft", "energy_above_hull_meV_per_atom": 85}, "notes_on_the_results": {"notes": ["By their coarse meshes of k-points, the list's energies can be several meV off.", "The crystal's relaxation began in space group C2/m with 13 atoms in the primitive cell, and didn't keep that symmetry.", "The magnetic order is undecided, since the lowest states are too close to rank with confidence. One of them has opposed spins and no net moment, and the values are for another.", "This is the lowest state found from 19 collinear starts. The list's distances and energies, per Cr, are from rougher runs with fewer k-points, on the structure relaxed from parallel spins. With the full k-points, and relaxed only where that promised a gain, the best other state lies 0.8 meV per Cr higher. The gap depends on the order: in r²SCAN+U and on the same k-points, another state, with opposed spins and no net moment, has a gap that is 0.16 eV wider. The list leaves out further states, from +27 up.", "The electrons with a U may settle in several states, and this is the lowest that a search found in this cell. The orbitals with a U have less symmetry than the starting structure, and the atoms were free to follow.", "In our tests on oxides of tetravalent or pentavalent Cr, so narrow a gap in r²SCAN with a U was typically a quarter of HSE06's. So it may be several times too narrow, though the only one that we could set against measurement was too wide."]}}